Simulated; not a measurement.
{"step": "CH3C(O)O* → CH2C(O)O* + H*", "face": "Ir(211)", "about": "Part of a network of reactions for the thermal atomic layer deposition of Ir on itself. The slab was cut from the crystal at rev-vdW-DF2's lattice (a = 3.859 Å), and is 8.5 Å thick, with its lowest 50% of atoms held. It has (111) terraces three atoms wide, between (100) steps. In rev-vdW-DF2's tests of this slab with Cl, CO and an adatom, a finer k-mesh than the energies' moved an energy of adsorption by up to 0.008 eV (0.4%), a wider cell (where the site was the same) by 0.009 eV (0.5%), and more held layers by 0.02 eV (1.2%), where the percentages are of those energies' mean size.", "method": "Plane-wave PAW DFT in our DFT code. rev-vdW-DF2 made the structures and vibrations, from starts that learned potentials proposed, and r²SCAN+rVV10, optB88-vdW and RPBE are single points on those structures. optB88-vdW is close kin to rev-vdW-DF2, so their agreement shows little, and RPBE has no dispersion, so it binds large fragments too weakly. A star marks what is adsorbed. Each fragment is alone in its cell on a clean face, where a film that grows is crowded and rough. Energies are electronic, with no zero-point energy unless they say so. The slab is Ir72, with its lowest 36 atoms held, in a cell of 1.09 nm² by 25 Å, with a dipole correction. Its k-mesh is 2×2 shifted for structures and 3×3 shifted for energies, which are extrapolated from a Gaussian smearing of 0.2 eV. Each energy had a search for lower electronic states. rev-vdW-DF2's also tested for a magnet, and the other methods have spin only where it found one. Wavenumbers are with the slab held still, so by the reduced mass the stretch of a bond to one of its atoms is too low, by up to about half where that atom is much the lighter. Reactants and products are each at their lowest found, and apart, from runs that aren't among those timed here. Atoms count as bonded within 1.22 times the sum of their covalent radii plus 0.1 Å, and hollows of different stacking aren't told apart.", "search": "The learned potential PET-MAD began 18 scans and 40 guesses with the bonds half made, and refined the lowest, which it also tried at 24 other places. Another learned potential climbed from 32 copies of the lowest tops. DFT tried 3 of the lowest paths, and a lower one may exist. Moves between sites and conformers are taken to be faster than the step. One calculator jumped between all these structures, which is the likely cause of any warning on its trajectory's energy.", "known_errors": ["Against 15 barriers of small molecules on Ru, Rh, Ir and NiAl, derived from measurements (three are those of functionals that match molecular beams, one of them RPBE), the mean absolute error was 0.41 eV (46% of the mean size) in rev-vdW-DF2, 0.50 (55%) in r²SCAN+rVV10, 0.35 (39%) in optB88-vdW and 0.16 (18%) in RPBE. On average rev-vdW-DF2 put the 7 from the gas 0.56 eV (77%) too low, the 5 splittings on the surface 0.29 eV (31%) too low and the 3 recombinations 0.28 eV (22%) too high. In rev-vdW-DF2, 29 differences between them of over 0.2 eV (0.87 on average) were 58% off, and 86% had the right sign. So rev-vdW-DF2 missed our pass mark (0.2 eV and 25%, with differences under 50% off and 85% right in sign). RPBE met it. Trends between faces are barely tested. No measured case had a halogen, a precursor or a large ligand, or was on Mo or a silicide.", "A random 162 steps were searched again on PET-MAD alone, about three times as hard and from another seed. In rev-vdW-DF2 its top was over 0.1 eV lower (about 14% of a typical barrier) in 24, and that much higher in 11. Only 10 of the lower ones were converged saddles that lead to the products, and those were at most 0.5 eV lower.", "As a test of the program alone, VASP made r²SCAN+rVV10 single points on the same structures for 1099 steps of smaller fragments without spin. Its barriers differed from our DFT code's by a mean 0.004 eV (0.6% of their mean size), and by at most 0.03."], "outcome": "The top is a saddle that was converged on DFT's forces, with a negative curvature along its mode. DFT relaxations from its two sides gave the structures before and after it. Those could stop at 0.05 eV/Å, so either may be a shelf and no true minimum.", "top_above_the_reactants_eV": {"rev-vdW-DF2": 1.41, "r²SCAN+rVV10": 1.32, "optB88-vdW": 1.5, "RPBE": 1.8, "range": "0.48 eV, 32% of their mean size (0.18 eV without RPBE)"}, "reaction_energy_eV": {"rev-vdW-DF2": 0.27, "r²SCAN+rVV10": 0.15, "optB88-vdW": 0.32, "RPBE": 0.85, "range": "0.70 eV, 176% of their mean size (0.17 eV without RPBE)", "signs": "agree"}, "rates": {"about": "By transition-state theory, at kT/h over the highest in free energy of the top and the two sides, with no tunnelling, diffusion or count of equivalent paths. Where two fragments meet, a constant is per site, and is to be multiplied by both coverages. The adsorbate's atoms vibrate harmonically on a rigid slab, with imaginary modes and those under 50 cm⁻¹ raised to that, which understates the entropy of what is loosely bound.", "°C": [200, 300, 400], "forward": {"rev-vdW-DF2_zero_point_change_to_the_top_eV": -0.15, "rev-vdW-DF2_prefactor_over_the_top_at_300_°C_per_s": "4.5e+11", "log10_rate_constant_per_s": {"rev-vdW-DF2": [-1.7, 0.6, 2.3], "r²SCAN+rVV10": [-0.8, 1.4, 3.0], "optB88-vdW": [-2.7, -0.2, 1.6], "RPBE": [-5.9, -2.9, -0.7], "range": [5.1, 4.3, 3.7], "range_without_RPBE": [1.9, 1.6, 1.4]}}, "backward": {"rev-vdW-DF2_zero_point_change_to_the_top_eV": -0.02, "rev-vdW-DF2_prefactor_over_the_top_at_300_°C_per_s": "1.9e+13", "log10_rate_constant_per_s": {"rev-vdW-DF2": [1.3, 3.5, 5.0], "r²SCAN+rVV10": [1.0, 3.2, 4.7], "optB88-vdW": [1.0, 3.2, 4.7], "RPBE": [3.3, 5.1, 6.4], "range": [2.3, 1.9, 1.7], "range_without_RPBE": [0.3, 0.3, 0.3]}}}, "in_rev-vdW-DF2": {"apart": {"CH3C(O)O*": "O to 1 Ir (×2)", "CH2C(O)O*": "C to 1 Ir; O to 1 Ir (×2)", "H*": "H to 2 Ir"}, "along_the_path": {"before": {"eV_against_the_top_on_the_structures_mesh": -0.85, "parting_C1–H3_Å": 1.1, "bonded": "O to 1 Ir (×2)"}, "top": {"eV_against_the_top_on_the_structures_mesh": 0.0, "parting_C1–H3_Å": 1.4, "bonded": "C to 1 Ir; H to 1 Ir; O to 1 Ir (×2)"}, "after": {"eV_against_the_top_on_the_structures_mesh": -0.63, "parting_C1–H3_Å": 2.88, "bonded": "C to 1 Ir; H to 2 Ir; O to 1 Ir (×2)"}}, "at_the_top": {"bonds_to_the_slab_Å": {"C1–Ir(s)": [2.34], "H3–Ir(s)": [1.68], "O6–Ir(s)": [2.13], "O7–Ir(s)": [2.04]}, "own_bonds_Å": {"C1–H2": 1.1, "C1–H3": 1.4, "C1–H4": 1.09, "C1–C5": 1.48, "C5–O6": 1.3, "C5–O7": 1.32}, "bader_charge_e": -0.59, "bader_charges_e": {"C1": -0.09, "H2": 0.08, "H3": 0.04, "H4": 0.08, "C5": 1.38, "O6": -1.05, "O7": -1.03}, "work_function_eV": {"clean": 5.53, "with_it": 5.14}, "d_band_centre_of_the_bonded_atoms_when_clean_eV": -2.03, "largest_move_of_a_slab_atom_Å": 0.13, "wavenumbers_cm-1": "573i 109 126 133 283 326 355 414 459 576 697 875 895 1065 1125 1231 1298 1397 1908 2987 3096", "structure_Å": "C1 0.00 0.00 2.35; H2 0.63 0.42 3.14; H3 0.29 1.15 1.62; H4 -1.07 0.02 2.58; C5 0.50 -1.31 1.87; O6 -0.32 -2.22 1.45; O7 1.79 -1.53 1.97; Ir(s) 0.16 0.51 0.07; Ir(s) -0.13 -2.14 -0.66; Ir(s) 2.41 -1.30 0.04"}}, "run_times": ["a search for a fragment's poses with the learned potential PET-MAD (79 atoms): 652 s on 16 vCPUs (Intel Xeon).", "a search for a step's saddles with the learned potential PET-MAD (79 atoms): 598 s on 16 vCPUs (AMD EPYC).", "rev-vdW-DF2 search for a saddle and its ends in our DFT code, with the learned potential PET-MAD choosing the steps (79 atoms): 1,075 s on 16 vCPUs (AMD EPYC).", "rev-vdW-DF2 relaxation of a slab in our DFT code (72 atoms): 37 s on 16 vCPUs (AMD EPYC).", "rev-vdW-DF2 single point on a slab in our DFT code, with a search for lower electronic states, 3 runs (72 to 79 atoms): 23 to 471 s each on 16 vCPUs (AMD EPYC, Intel Xeon).", "r²SCAN+rVV10 single point on a slab in our DFT code, with a search for lower electronic states, 2 runs (72 to 79 atoms): 120 to 162 s each on 16 vCPUs (AMD EPYC).", "optB88-vdW single point on a slab in our DFT code, with a search for lower electronic states, 2 runs (72 to 79 atoms): 48 to 77 s each on 16 vCPUs (AMD EPYC, Intel Xeon).", "RPBE single point on a slab in our DFT code, with a search for lower electronic states, 2 runs (72 to 79 atoms): 37 to 103 s each on 16 vCPUs (AMD EPYC, Intel Xeon).", "searches for saddles and their ends with a learned potential, and not DFT (79 atoms): 19 s on one shared H100.", "rev-vdW-DF2 force constants of an adsorbate by finite differences in our DFT code, 2 runs (79 atoms): 1,062 to 1,191 s each on 16 vCPUs (Intel Xeon)."]}